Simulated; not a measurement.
{"formula": "Ag2ZnAl", "space_group": "P2/m", "property": "orbital make-up of the electronic states", "method": {"name": "r²SCAN, with Löwdin's projections of the states", "program": "our DFT code", "known_error": "In our tests on 61 crystals, our DFT code and VASP agreed within 0.05 eV on a centre and 1 point on a share nine times in ten, but another choice of orbitals often changes a share by 10 to 60% of itself, and typically moves a centre by 0.1 eV, or by 0.3 for an early metal's d and 0.7 for a metal's p."}, "notes": ["Our DFT code projects the states on free atoms' orbitals, made orthogonal by Löwdin's method, and our own script averages over energy, so counts and shares are approximate.", "A shell's centre is the mean energy of the middle 80% of its filled states, over all its element's atoms, and its marks are the means around their 10% and 90% points. Its count includes its share of the bonds, so a formally empty shell has one too.", "In our tests against measurement (in arXiv:1505.05245 and arXiv:2007.11150), r²SCAN put the d states of Zn and Cd 1.6 to 3.2 eV too high.", "Energies are from the Fermi level, and states are counted down to −12 eV, or −17 for Zn 3d and Al 3p. A shell may have gaps between its marks, so its centre is a mean and needn't be a level. Weight in a distant band can pull a mark far out, and the centre too.", "Densities of states are of both spins, and are converged to about 5%, except beside narrow peaks and in dips. Those at the Fermi level are averaged over about 0.1 eV, so beside a steep edge they take in its tail."], "caution": "Some of these results are doubtful; see the notes after them.", "values": {"filled_shells": {"Ag 4d": {"electrons_per_atom": 9.8, "centre_eV": -5.61, "lower_mark_eV": -7.0, "upper_mark_eV": -4.2}, "Zn 3d": {"electrons_per_atom": 10.0, "centre_eV": -7.9, "lower_mark_eV": -8.2, "upper_mark_eV": -7.2}, "Al 3p": {"electrons_per_atom": 2.8, "centre_eV": -3.96, "lower_mark_eV": -7.9, "upper_mark_eV": -0.8}}, "states_at_the_fermi_level_per_eV_per_atom": 0.26, "mean_states_per_eV_per_atom_in_ranges_from_the_fermi_level": {"−1.5 to 0 eV": 0.27, "−0.3 to 0 eV": 0.26, "0 to 0.3 eV": 0.26, "0 to 1.5 eV": 0.29}, "shares_at_the_fermi_level_percent": {"Al 3p": 33, "Ag 4d": 8, "Zn 3d": 1, "the rest": 58}, "states_at_the_fermi_level_per_eV_per_atom_of_its_element": {"Ag 4d": 0.043, "Zn 3d": 0.008, "Al 3p": 0.34}}, "structure": {"cell": {"a": 4.77, "b": 2.886, "c": 4.944, "beta": 110.01}, "sites": [["Ag", "1a", 0, 0, 0], ["Ag", "1f", 0, 0.5, 0.5], ["Zn", "1e", 0.5, 0.5, 0], ["Al", "1g", 0.5, 0, 0.5]], "relaxed_in": "r²SCAN", "starting_structure": "a calculated one from the Alexandria database"}, "ground_state": {"method": "r²SCAN", "program": "our DFT code", "energy_above_hull_meV_per_atom": 37, "magnetic_order": "none"}, "notes_on_the_results": {"notes": ["Within 1.5 eV of the Fermi level the density of states, per eV and atom and averaged over about 0.1 eV, is highest (0.33) at +1.30 eV. Within 1.5 eV of the Fermi level it is lowest (0.25) at the lower end of that range.", "The rest of the states lies in shells that aren't named, such as most elements' outer s, or in no orbital, as between the atoms. At the Fermi level it is so large that the named shells are a poor description. Most metals' empty p shells aren't projected on, so their neighbours' counts and shares take in part of that weight.", "The remaining notes are on the crystal's structure and ground state.", "Another structure of this formula, one from Alexandria in space group Pmm2, lies 11 meV per atom below the crystal."]}, "run_times": {"this_property": ["Our DFT code, r²SCAN single point with density of states (4 atoms, 768 k-points, 4,830-point k-mesh for the density of states): 25 s on 16 vCPUs (Intel Xeon)."]}}